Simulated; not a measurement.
{"formula": "Rb2Cu2US4", "space_group": "C2/m", "property": "relaxed structure and formation energy", "method": {"name": "r²SCAN", "program": "dft", "known_error": "On compounds of Pa to Cm in our tests, with or without rVV10, it missed over 50 measured formation enthalpies by 0.07 to 0.08 eV per atom and 147 volumes by 2.2% on average. Its competing phases and elements may have used any of our builds. Put on one zero, their energies agreed within 0.13 meV per atom in nine of ten, but about one magnetic run in fifty ended in another state."}, "notes": ["A learned potential took the relaxation's first steps, and DFT finished it. No distortion of lower symmetry was looked for, except any that an order of spins or orbitals brings, so the crystal may be unstable against one.", "The values with spin–orbit coupling rest on a further run, with no atom moved and the spins started along c. All the others leave it out. With Pa to Cm we haven't tested the coupling's effect on the formation energy against measurement, and it can differ much between functionals and between programs.", "The hull is built from a list of measured and predicted phases of these elements, in the same method. Most of those were relaxed by a learned potential and then loosely by DFT, which in a few left the potential's cell as it was.", "In our tests the cohesive energies of 22 transition metals missed by 0.4 eV per atom on average, and a compound carries its elements' errors in proportion.", "In our tests the cohesive energies of Th to Cm missed by up to 1 eV per atom.", "A label such as S1 counts that element's sites, in the structure's order.", "The formation energy is relative to bcc Rb, fcc Cu, α-U and orthorhombic S₈.", "Our list of phases has no other structure of this formula, so none was compared.", "A partly filled 5f shell has several states in r²SCAN, and a calculation can end in one that is up to 0.1 eV per atom above the lowest, with another gap and another ranking of the magnetic orders.", "The moments on uranium are the spins alone, without the orbital moment, which opposes the spin and is usually as large or larger. The real moments on uranium, and their order, may be quite different, or they may vanish.", "Uranium has no stable isotope, so this crystal is radioactive.", "Its gap is called direct or indirect in the zone of the magnetic cell, which is twice as large as the crystal's primitive cell and folds its bands. r²SCAN puts the filled 5f levels of uranium too high and the empty ones too low, so the real gap may be much wider than r²SCAN's.", "With spin–orbit coupling a gap in r²SCAN is usually too narrow, so it needn't be nearer the real one than the gap without.", "r²SCAN can choose the wrong magnetic order, or give one to a crystal that really has none."], "caution": "Some of these results are doubtful; see the notes after them.", "values": {"formation_energy_eV_per_atom": -1.304, "energy_above_hull_meV_per_atom": 0, "cohesive_energy_eV_per_atom": 4.26, "band_gap_eV": 0.59, "gap_is_direct": false, "least_direct_gap_eV": 0.65, "density_g_per_cm3": 5.18, "volume_Å3_per_atom": 23.64, "magnetic_order": "antiferromagnetic", "kind_of_order_is_decided_in_this_method": false, "net_moment_μB_per_formula_unit": 0.0, "formation_energy_with_spin_orbit_eV_per_atom": -1.303, "band_gap_with_spin_orbit_eV": 0.43, "dimensions_of_bonding": 3, "is_polar": false, "nearest_neighbours_Å": {"Cu–S": 2.32, "U–S": 2.71, "Rb–S": 3.32}, "neighbours": {"Rb": "7 S at 3.32 to 3.52 Å", "Cu": "4 S (1 at 2.32 and 3 at 2.39 Å), 2 Cu at 2.79 Å and 2 U at 3.32 Å [CuS₄ tetrahedron, angles 107 to 113°]", "U": "6 S (2 at 2.71 and 4 at 2.75 Å) and 4 Cu at 3.32 Å [US₆ octahedron, angles 87 to 93°]", "S1": "3 Cu at 2.39 Å, 1 U at 2.71 Å and 3 Rb (2 at 3.32 and 1 at 3.52 Å)", "S2": "1 Cu at 2.32 Å, 2 U at 2.75 Å and 4 Rb (2 at 3.36 and 2 at 3.50 Å)"}, "shortest_distances_of_other_pairs_Å": {"Rb–Cu": 3.66, "Rb–Rb": 3.75, "U–U": 4.0}, "lowest_mixture_of_other_formulas": [{"formula": "RbCuUS3", "space_group": "Cmcm", "share_of_atoms": 0.667, "formation_energy_eV_per_atom": -1.508, "structure_is_from": "the Materials Project"}, {"formula": "RbCuS", "space_group": "Cmcm", "share_of_atoms": 0.333, "formation_energy_eV_per_atom": -0.878, "structure_is_from": "OQMD"}], "energy_above_that_mixture_meV_per_atom": -6}, "structure": {"cell": {"a": 14.443, "b": 3.999, "c": 7.809, "beta": 109.32}, "sites": [["Rb", "4i", 0.1369, 0, 0.5617], ["Cu", "4i", 0.3198, 0, 0.0162], ["U", "2a", 0, 0, 0], ["S", "4i", 0.1973, 0, 0.16], ["S", "4i", 0.4774, 0, 0.2249]], "relaxed_in": "r²SCAN", "before_relaxation": {"source": "a calculated one from the Alexandria database", "space_group": "C2/m", "cell": {"a": 14.504, "b": 3.981, "c": 7.856, "beta": 109.09}, "sites": [["Rb", "4i", 0.1371, 0, 0.5635], ["Cu", "4i", 0.3207, 0, 0.0156], ["U", "2a", 0, 0, 0], ["S", "4i", 0.1965, 0, 0.1603], ["S", "4i", 0.4782, 0, 0.2234]]}}, "notes_on_the_results": {"notes": ["Through its 4 S, Cu shares edges with 2 Cu and 2 U, and corners with 2 Cu (Cu–S–Cu 113°) and 1 U. Through its 6 S, U shares edges with 4 Cu and 2 U, and corners with 2 Cu. That count leaves out Rb.", "The magnetic order is undecided, since the lowest states are too close to rank with confidence.", "The gap depends on the order: in r²SCAN and on the same k-points, another state, with a net moment of 2.0 μB per formula unit, has a gap that is 0.12 eV narrower.", "Spin–orbit coupling changes the gap by at most a third, and on average narrows the direct gaps by under a third of the least one, so the bands are taken not to be inverted by it.", "A run with spin–orbit coupling can settle in several states, so it was started both afresh and from the saved density of a run without the coupling. The start from the density gives the values with the coupling, since it ended 31 meV per uranium atom below the fresh start, which had a gap of 0.58 eV. These starts can't rule out a still lower state. Each run that read the density was on the DFT code, and its time includes a repeat of the run that saved it."]}, "run_times": {"relaxation_and_ground_state": ["The learned potential PET-OMat, first guess at the structure, which DFT may not use (9 atoms): 9 s on 4 vCPUs (AMD EPYC).", "r²SCAN single point, 8 runs: from 11 s (9 atoms, 60 k-points, light settings) to 41 s (18 atoms, 30 k-points, spin-polarised, light settings) on 4 vCPUs (Intel Xeon), summing to 3.2 min.", "r²SCAN single point, 12 runs (spin-polarised): from 11 s (18 atoms, 32 k-points, light settings) to 68 s (36 atoms, 48 k-points, light settings) on 16 vCPUs, summing to 5.7 min.", "r²SCAN relaxation (9 atoms, 96 k-points, spin-polarised, 7 steps): 2.1 min on 16 vCPUs (Intel Xeon).", "r²SCAN single point with band energies, 3 runs (18 atoms, spin-polarised): from 22 s (40 k-points, bands at 11 k-points) to 90 s (120 k-points, bands at 116 k-points) on 16 vCPUs (Intel Xeon), summing to 2.6 min.", "r²SCAN+SOC single point with band energies, 2 runs (18 atoms, 40 k-points): 74 s (with a search for the band edges over many further k-points) and 94 s (bands at 11 k-points) on 16 vCPUs (Intel Xeon).", "r²SCAN+SOC single point with band energies, 2 runs (18 atoms, 40 k-points): 3.4 min (bands at 11 k-points) and 20 min (with a search for the band edges over many further k-points) on 16 vCPUs (Intel Xeon).", "Together these used 9.9 vCPU-hours."]}}